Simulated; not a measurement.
{"formula": "LiNbO2", "space_group": "R3m", "property": "point defect", "of": {"defect": "Li vacancy"}, "method": {"name": "HSE06 supercell at one k-point, with the atoms held where r²SCAN left them after a search in PBEsol, and corrected for its size", "program": "VASP 6.6.1, with our DFT code for the band gap and the permittivities, and pydefect 0.10.1 for the correction"}, "notes": ["Charges from +3 to −1 were calculated, in a supercell of 80 atoms whose images lie 9.9 Å apart. There, at one mean-value k-point, away from Γ, VASP relaxed eleven defect structures with PBEsol, and then, with r²SCAN, the best at each charge that the defect held. A relaxation stops, often at its first step in the second functional, once it is predicted to gain under 4 meV more in the first or 8 meV in the second, and that gain is counted. One that runs out of steps may have up to 50 meV left. The size correction (after Kumagai and Oba) uses a static permittivity of 8.3 to 18.1 by axis.", "A shallow level's depth isn't the hybrid's own, since the model takes its mass and permittivity from the study in r²SCAN. In such a compound of Nb, HSE06's gap may be too wide as well as too narrow, and the levels' depths err with it.", "The remaining notes are on the crystal's structure and ground state.", "The gap in r²SCAN is typically 20 to 30% too narrow, by our tests."], "caution": "Some of these results are doubtful; see the notes after them.", "structure": {"cell": {"a": 2.896, "c": 15.904}, "sites": [["Li", "3a", 0, 0, 0], ["Nb", "3a", 0, 0, 0.1717], ["O", "3a", 0, 0, 0.4216], ["O", "3a", 0, 0, 0.5889]], "relaxed_in": "r²SCAN", "starting_structure": "a calculated one from the Alexandria database"}, "values": {"host_band_gap_eV": 2.45, "stable_charges": [0, -1], "transition_levels": [{"charges": "0/-1", "above_valence_band_eV": 0.05, "below_conduction_band_eV": 2.4, "kind": "shallow acceptor"}]}, "ground_state": {"method": "r²SCAN", "program": "our DFT code", "energy_above_hull_meV_per_atom": 26, "magnetic_order": "none"}, "notes_on_the_results": {"notes": ["VASP then ran HSE06 on two of the defect's structures and on the perfect cell, with the atoms held. Those are the states that were stable in r²SCAN or might become so, and the hybrid hasn't tested any other charge. The valence-band top is the perfect cell's highest level, moved by r²SCAN's step from its k-point to the true top, and the gap of 2.4 eV is HSE06's by our DFT code.", "As the Fermi level rises through the gap, the defect's charge goes from 0 to −1. (0/−1) is shallow: no deeper state of its hole was found, and a hydrogen-like model with a calculated band mass of 0.68 free-electron masses binds it by roughly 0.047 eV. No positive state was found to be stable in the gap.", "Counting from the valence-band top, the study from r²SCAN's energies, in the same gap, has (0/−1) shallow, about 0.047 eV from the valence-band top by a hydrogen-like model.", "At a charge of −1, its 6 nearest O (at first 2.08 to 2.18 Å away) move about 0.05 Å outwards.", "In HSE06 some of the charge is in a band at a charge of 0, so that state is left out.", "These further numbers aren't settled. A state at a charge of 0 isn't counted, since some of the charge is in a band. If it is counted, then by HSE06's own states, at 0 and −1, (0/−1) lies 0.10 eV inside the valence band. The energy of so spread a hole depends on the cell. At its one k-point, the perfect crystal's highest filled level lies 0.62 eV below the valence-band top, and the hole gains up to 0.17 eV by exchange with itself.", "The remaining notes are on the crystal's structure and ground state.", "The crystal lies 26 meV per atom above another structure of this formula, a measured one (COD 1008671) in space group P6_3/mmc."], "on_the_method": {"known_error": "This sort of defect wasn't checked systematically, but donors' levels deeper than 0.1 eV were 0.3 eV from measured ones on average, and anion vacancies' 0.5 eV."}}, "run_times": {"this_property": ["Our DFT code, r²SCAN single point (4 atoms, 256 k-points): 6 s on 4 vCPUs (AMD EPYC).", "Our DFT code, HSE06 single point with band energies (4 atoms, 256 k-points, bands at 2 k-points): 16 s on 16 vCPUs (AMD EPYC).", "Our DFT code, r²SCAN single point with band energies (4 atoms, 500 k-points, bands at 4 k-points): 5 s on 4 vCPUs (AMD EPYC).", "Our DFT code, r²SCAN DFPT Γ-point phonons, permittivity and Born charges with their ground state (4 atoms, 400 k-points, further k-points of its own for the field's response): 21 s on 4 vCPUs (AMD EPYC).", "pydefect, finite-size charge corrections, 11 runs: 2 to 3 s each on 4 vCPUs (AMD EPYC), summing to 30 s.", "Its runs, timed or not, include those on the perfect crystal, and the semilocal search for the defect's structures."]}}